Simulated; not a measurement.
{"series": "on several surfaces: SiHMe₃ dissociates at its bond to H", "what_changes": "the surface", "about": "These values are gathered from the members' own records, and the series may have further members that aren't given here. A pair of members is compared in the methods that have both. The methods disagree on it if two put it in opposite orders, each by more than any stated margin, and it's otherwise too close to tell if one is within that margin. Signs are counted likewise. A percentage is null where the mean size is within the margin. Agreement between methods doesn't show that they're right.", "quantities": [{"quantity": "the barrier from the lowest earlier minimum on the surface to the saddle, in eV", "methods_and_checks": [{"for": ["bare Al(111)", "bare Cu(111)", "bare Ir(111)", "bare Mo(110)", "bare Pt(111)", "bare Ru(0001)", "bare Ta(110)", "bare W(110)"], "about": "Plane-wave PAW DFT on slabs in the DFT code, with no zero-point terms. A learned potential proposed the structures, r²SCAN+rVV10 converged them, and any other method is a single point on those. This sort of step missed our check against measurements. Against 10 barriers from the gas to the dissociation of H₂, CH₄ and NH₃ on elemental metals, derived from experiments, r²SCAN+rVV10 was off by 0.34 eV on average (55% of their mean size), and too low in 9. Of 24 differences over 0.3 eV between those cases, r²SCAN+rVV10 had the right sign in 24, and was off by 0.26 eV (35%) on average. Most of the references are for a rigid face, where ours relaxes. That of H₂ on Ru is on the way in from the gas, where ours is a later saddle. No precursor was checked. RPBE has no dispersion term, so can put a state that dispersion binds, as it does a large adsorbed molecule, far too high. The methods' agreement is therefore also counted without it."}, {"for": ["bare Co(0001)"], "about": "Plane-wave PAW DFT on slabs in the DFT code, with no zero-point terms. A learned potential proposed the structures, r²SCAN+rVV10 converged them, and any other method is a single point on those. This sort of step missed our check against measurements. Against 10 barriers from the gas to the dissociation of H₂, CH₄ and NH₃ on elemental metals, derived from experiments, r²SCAN+rVV10 was off by 0.34 eV on average (55% of their mean size), and too low in 9. Of 24 differences over 0.3 eV between those cases, r²SCAN+rVV10 had the right sign in 24, and was off by 0.26 eV (35%) on average. Most of the references are for a rigid face, where ours relaxes. That of H₂ on Ru is on the way in from the gas, where ours is a later saddle. No precursor was checked. The methods' agreement is therefore also counted without them."}], "members": [{"member": "bare Al(111)", "r²SCAN+rVV10": 0.8, "rev-vdW-DF2": 0.77, "RPBE": 1.0}, {"member": "bare Co(0001)", "note": "A path with no barrier was found."}, {"member": "bare Cu(111)", "r²SCAN+rVV10": 0.16, "rev-vdW-DF2": 0.27, "RPBE": 0.52}, {"member": "bare Ir(111)", "note": "A path with no barrier was found."}, {"member": "bare Mo(110)", "note": "A path with no barrier was found."}, {"member": "bare Pt(111)", "note": "A path with no barrier was found."}, {"member": "bare Ru(0001)", "note": "A path with no barrier was found."}, {"member": "bare Ta(110)", "note": "A path with no barrier was found."}, {"member": "bare W(110)", "note": "A path with no barrier was found."}], "agreement": {"margin": 0.03, "all methods but RPBE": {"on_each_member's_sign": {"agree": 2, "disagree": 0}, "on_each_pair's_order": {"agree": 1, "disagree": 0}}, "all methods": {"on_each_member's_sign": {"agree": 2, "disagree": 0}, "on_each_pair's_order": {"agree": 1, "disagree": 0}}, "rev-vdW-DF2 against r²SCAN+rVV10": {"on_each_member's_sign": {"agree": 2, "disagree": 0}, "on_each_pair's_order": {"agree": 1, "disagree": 0}, "mean_difference": 0.04, "mean_absolute_difference_as_percent_of_the_mean_size": 14.6, "mean_absolute_difference_in_changes_between_members_as_percent_of_their_mean_size": 21.9}, "RPBE against r²SCAN+rVV10": {"on_each_member's_sign": {"agree": 2, "disagree": 0}, "on_each_pair's_order": {"agree": 1, "disagree": 0}, "mean_difference": 0.28, "mean_absolute_difference_as_percent_of_the_mean_size": 58.3, "mean_absolute_difference_in_changes_between_members_as_percent_of_their_mean_size": 25.0}}}, {"quantity": "the largest rise on the whole way from the reactants to the products, any desorption included, in eV", "methods_and_checks": [{"for": ["bare Al(111)", "bare Cu(111)", "bare Ir(111)", "bare Mo(110)", "bare Pt(111)", "bare Ru(0001)", "bare Ta(110)", "bare W(110)"], "about": "Plane-wave PAW DFT on slabs in the DFT code, with no zero-point terms. A learned potential proposed the structures, r²SCAN+rVV10 converged them, and any other method is a single point on those. This sort of step missed our check against measurements. Against 10 barriers from the gas to the dissociation of H₂, CH₄ and NH₃ on elemental metals, derived from experiments, r²SCAN+rVV10 was off by 0.34 eV on average (55% of their mean size), and too low in 9. Of 24 differences over 0.3 eV between those cases, r²SCAN+rVV10 had the right sign in 24, and was off by 0.26 eV (35%) on average. Most of the references are for a rigid face, where ours relaxes. That of H₂ on Ru is on the way in from the gas, where ours is a later saddle. No precursor was checked. RPBE has no dispersion term, so can put a state that dispersion binds, as it does a large adsorbed molecule, far too high. The methods' agreement is therefore also counted without it."}, {"for": ["bare Co(0001)"], "about": "Plane-wave PAW DFT on slabs in the DFT code, with no zero-point terms. A learned potential proposed the structures, r²SCAN+rVV10 converged them, and any other method is a single point on those. This sort of step missed our check against measurements. Against 10 barriers from the gas to the dissociation of H₂, CH₄ and NH₃ on elemental metals, derived from experiments, r²SCAN+rVV10 was off by 0.34 eV on average (55% of their mean size), and too low in 9. Of 24 differences over 0.3 eV between those cases, r²SCAN+rVV10 had the right sign in 24, and was off by 0.26 eV (35%) on average. Most of the references are for a rigid face, where ours relaxes. That of H₂ on Ru is on the way in from the gas, where ours is a later saddle. No precursor was checked. The methods' agreement is therefore also counted without them."}], "members": [{"member": "bare Al(111)", "r²SCAN+rVV10": 0.8, "rev-vdW-DF2": 0.77, "RPBE": 1.18}, {"member": "bare Co(0001)", "note": "No saddle was found.", "r²SCAN+rVV10": 0.0}, {"member": "bare Cu(111)", "r²SCAN+rVV10": 0.16, "rev-vdW-DF2": 0.27, "RPBE": 0.78}, {"member": "bare Ir(111)", "note": "No saddle was found.", "r²SCAN+rVV10": 0.0}, {"member": "bare Mo(110)", "note": "No saddle was found.", "r²SCAN+rVV10": 0.0}, {"member": "bare Pt(111)", "note": "No saddle was found. Its own record lists a doubt.", "r²SCAN+rVV10": 0.0}, {"member": "bare Ru(0001)", "note": "No saddle was found.", "r²SCAN+rVV10": 0.0}, {"member": "bare Ta(110)", "note": "No saddle was found.", "r²SCAN+rVV10": 0.0}, {"member": "bare W(110)", "note": "No saddle was found.", "r²SCAN+rVV10": 0.0}], "agreement": {"margin": 0.03, "all methods but RPBE": {"on_each_member's_sign": {"agree": 2, "disagree": 0}, "on_each_pair's_order": {"agree": 1, "disagree": 0}}, "all methods": {"on_each_member's_sign": {"agree": 2, "disagree": 0}, "on_each_pair's_order": {"agree": 1, "disagree": 0}}, "rev-vdW-DF2 against r²SCAN+rVV10": {"on_each_member's_sign": {"agree": 2, "disagree": 0}, "on_each_pair's_order": {"agree": 1, "disagree": 0}, "mean_difference": 0.04, "mean_absolute_difference_as_percent_of_the_mean_size": 14.6, "mean_absolute_difference_in_changes_between_members_as_percent_of_their_mean_size": 21.9}, "RPBE against r²SCAN+rVV10": {"on_each_member's_sign": {"agree": 2, "disagree": 0}, "on_each_pair's_order": {"agree": 1, "disagree": 0}, "mean_difference": 0.5, "mean_absolute_difference_as_percent_of_the_mean_size": 104.2, "mean_absolute_difference_in_changes_between_members_as_percent_of_their_mean_size": 37.5}}}, {"quantity": "the saddle's energy from the gas, in eV", "methods_and_checks": [{"for": ["bare Al(111)", "bare Cu(111)", "bare Ir(111)", "bare Mo(110)", "bare Pt(111)", "bare Ru(0001)", "bare Ta(110)", "bare W(110)"], "about": "Plane-wave PAW DFT on slabs in the DFT code, with no zero-point terms. A learned potential proposed the structures, r²SCAN+rVV10 converged them, and any other method is a single point on those. This sort of step missed our check against measurements. Against 10 barriers from the gas to the dissociation of H₂, CH₄ and NH₃ on elemental metals, derived from experiments, r²SCAN+rVV10 was off by 0.34 eV on average (55% of their mean size), and too low in 9. Of 24 differences over 0.3 eV between those cases, r²SCAN+rVV10 had the right sign in 24, and was off by 0.26 eV (35%) on average. Most of the references are for a rigid face, where ours relaxes. That of H₂ on Ru is on the way in from the gas, where ours is a later saddle. No precursor was checked. RPBE has no dispersion term, so can put a state that dispersion binds, as it does a large adsorbed molecule, far too high. The methods' agreement is therefore also counted without it."}, {"for": ["bare Co(0001)"], "about": "Plane-wave PAW DFT on slabs in the DFT code, with no zero-point terms. A learned potential proposed the structures, r²SCAN+rVV10 converged them, and any other method is a single point on those. This sort of step missed our check against measurements. Against 10 barriers from the gas to the dissociation of H₂, CH₄ and NH₃ on elemental metals, derived from experiments, r²SCAN+rVV10 was off by 0.34 eV on average (55% of their mean size), and too low in 9. Of 24 differences over 0.3 eV between those cases, r²SCAN+rVV10 had the right sign in 24, and was off by 0.26 eV (35%) on average. Most of the references are for a rigid face, where ours relaxes. That of H₂ on Ru is on the way in from the gas, where ours is a later saddle. No precursor was checked. The methods' agreement is therefore also counted without them."}], "members": [{"member": "bare Al(111)", "r²SCAN+rVV10": 0.41, "rev-vdW-DF2": 0.37, "RPBE": 1.18}, {"member": "bare Co(0001)", "note": "A path with no barrier was found."}, {"member": "bare Cu(111)", "r²SCAN+rVV10": -0.52, "rev-vdW-DF2": -0.24, "RPBE": 0.78}, {"member": "bare Ir(111)", "note": "A path with no barrier was found."}, {"member": "bare Mo(110)", "note": "A path with no barrier was found."}, {"member": "bare Pt(111)", "note": "A path with no barrier was found."}, {"member": "bare Ru(0001)", "note": "A path with no barrier was found."}, {"member": "bare Ta(110)", "note": "A path with no barrier was found."}, {"member": "bare W(110)", "note": "A path with no barrier was found."}], "agreement": {"margin": 0.03, "all methods but RPBE": {"on_each_member's_sign": {"agree": 2, "disagree": 0}, "on_each_pair's_order": {"agree": 1, "disagree": 0}}, "all methods": {"on_each_member's_sign": {"agree": 1, "disagree": 1}, "on_each_pair's_order": {"agree": 1, "disagree": 0}}, "rev-vdW-DF2 against r²SCAN+rVV10": {"on_each_member's_sign": {"agree": 2, "disagree": 0}, "on_each_pair's_order": {"agree": 1, "disagree": 0}, "mean_difference": 0.12, "mean_absolute_difference_as_percent_of_the_mean_size": 34.4, "mean_absolute_difference_in_changes_between_members_as_percent_of_their_mean_size": 34.4}, "RPBE against r²SCAN+rVV10": {"on_each_member's_sign": {"agree": 1, "disagree": 1}, "on_each_pair's_order": {"agree": 1, "disagree": 0}, "mean_difference": 1.04, "mean_absolute_difference_as_percent_of_the_mean_size": 222.6, "mean_absolute_difference_in_changes_between_members_as_percent_of_their_mean_size": 57.0}}}, {"quantity": "the adsorption energy, in eV", "methods_and_checks": ["Plane-wave PAW DFT on slabs in the DFT code, with no zero-point terms. A learned potential proposed the structures, r²SCAN+rVV10 converged them, and any other method is a single point on those. This sort of step missed our check against measurements. Against 10 barriers from the gas to the dissociation of H₂, CH₄ and NH₃ on elemental metals, derived from experiments, r²SCAN+rVV10 was off by 0.34 eV on average (55% of their mean size), and too low in 9. Of 24 differences over 0.3 eV between those cases, r²SCAN+rVV10 had the right sign in 24, and was off by 0.26 eV (35%) on average. Most of the references are for a rigid face, where ours relaxes. That of H₂ on Ru is on the way in from the gas, where ours is a later saddle. No precursor was checked. RPBE has no dispersion term, so can put a state that dispersion binds, as it does a large adsorbed molecule, far too high. The methods' agreement is therefore also counted without it."], "members": [{"member": "bare Al(111)", "r²SCAN+rVV10": -0.39, "rev-vdW-DF2": -0.4, "RPBE": 0.17}, {"member": "bare Cu(111)", "r²SCAN+rVV10": -0.68, "rev-vdW-DF2": -0.51, "RPBE": 0.26}], "agreement": {"margin": 0.03, "all methods but RPBE": {"on_each_member's_sign": {"agree": 2, "disagree": 0}, "on_each_pair's_order": {"agree": 1, "disagree": 0}}, "all methods": {"on_each_member's_sign": {"agree": 0, "disagree": 2}, "on_each_pair's_order": {"agree": 0, "disagree": 1}}, "rev-vdW-DF2 against r²SCAN+rVV10": {"on_each_member's_sign": {"agree": 2, "disagree": 0}, "on_each_pair's_order": {"agree": 1, "disagree": 0}, "mean_difference": 0.08, "mean_absolute_difference_as_percent_of_the_mean_size": 16.8, "mean_absolute_difference_in_changes_between_members_as_percent_of_their_mean_size": 62.1}, "RPBE against r²SCAN+rVV10": {"on_each_member's_sign": {"agree": 0, "disagree": 2}, "on_each_pair's_order": {"agree": 0, "disagree": 1}, "mean_difference": 0.75, "mean_absolute_difference_as_percent_of_the_mean_size": 140.2, "mean_absolute_difference_in_changes_between_members_as_percent_of_their_mean_size": 131.0}}}, {"quantity": "the reaction energy, in eV", "methods_and_checks": [{"for": ["bare Al(111)", "bare Cu(111)", "bare Ir(111)", "bare Mo(110)", "bare Pt(111)", "bare Ru(0001)", "bare Ta(110)", "bare W(110)"], "about": "Plane-wave PAW DFT on slabs in the DFT code, with no zero-point terms. A learned potential proposed the structures, r²SCAN+rVV10 converged them, and any other method is a single point on those. This sort of step missed our check against measurements. Against 10 barriers from the gas to the dissociation of H₂, CH₄ and NH₃ on elemental metals, derived from experiments, r²SCAN+rVV10 was off by 0.34 eV on average (55% of their mean size), and too low in 9. Of 24 differences over 0.3 eV between those cases, r²SCAN+rVV10 had the right sign in 24, and was off by 0.26 eV (35%) on average. Most of the references are for a rigid face, where ours relaxes. That of H₂ on Ru is on the way in from the gas, where ours is a later saddle. No precursor was checked. RPBE has no dispersion term, so can put a state that dispersion binds, as it does a large adsorbed molecule, far too high. The methods' agreement is therefore also counted without it."}, {"for": ["bare Co(0001)"], "about": "Plane-wave PAW DFT on slabs in the DFT code, with no zero-point terms. A learned potential proposed the structures, r²SCAN+rVV10 converged them, and any other method is a single point on those. This sort of step missed our check against measurements. Against 10 barriers from the gas to the dissociation of H₂, CH₄ and NH₃ on elemental metals, derived from experiments, r²SCAN+rVV10 was off by 0.34 eV on average (55% of their mean size), and too low in 9. Of 24 differences over 0.3 eV between those cases, r²SCAN+rVV10 had the right sign in 24, and was off by 0.26 eV (35%) on average. Most of the references are for a rigid face, where ours relaxes. That of H₂ on Ru is on the way in from the gas, where ours is a later saddle. No precursor was checked. The methods' agreement is therefore also counted without them."}], "members": [{"member": "bare Al(111)", "r²SCAN+rVV10": 0.08, "rev-vdW-DF2": 0.03, "RPBE": 0.86}, {"member": "bare Co(0001)", "r²SCAN+rVV10": -1.63, "rev-vdW-DF2": -1.4, "RPBE": -0.21}, {"member": "bare Cu(111)", "r²SCAN+rVV10": -1.07, "rev-vdW-DF2": -0.69, "RPBE": 0.42}, {"member": "bare Ir(111)", "r²SCAN+rVV10": -2.02, "rev-vdW-DF2": -1.66, "RPBE": -0.46}, {"member": "bare Mo(110)", "r²SCAN+rVV10": -2.14, "rev-vdW-DF2": -1.86, "RPBE": -0.61}, {"member": "bare Pt(111)", "note": "Its own record lists a doubt.", "r²SCAN+rVV10": -2.39, "rev-vdW-DF2": -2.01, "RPBE": -0.81}, {"member": "bare Ru(0001)", "r²SCAN+rVV10": -2.14, "rev-vdW-DF2": -1.75, "RPBE": -0.33}, {"member": "bare Ta(110)", "r²SCAN+rVV10": -2.54, "rev-vdW-DF2": -2.03, "RPBE": -0.98}, {"member": "bare W(110)", "r²SCAN+rVV10": -2.35, "rev-vdW-DF2": -1.92, "RPBE": -0.69}], "agreement": {"margin": 0.03, "rev-vdW-DF2 against r²SCAN+rVV10": {"on_each_member's_sign": {"agree": 8, "disagree": 0, "too_close_to_tell": 1}, "on_each_pair's_order": {"agree": 34, "disagree": 0, "too_close_to_tell": 2}, "mean_difference": 0.323, "mean_absolute_difference_as_percent_of_the_mean_size": 18.4, "mean_absolute_difference_in_changes_between_members_as_percent_of_their_mean_size": 19.3}, "RPBE against r²SCAN+rVV10": {"on_each_member's_sign": {"agree": 8, "disagree": 1}, "on_each_pair's_order": {"agree": 34, "disagree": 1, "too_close_to_tell": 1}, "mean_difference": 1.49, "mean_absolute_difference_as_percent_of_the_mean_size": 81.8, "mean_absolute_difference_in_changes_between_members_as_percent_of_their_mean_size": 31.6}}}]}